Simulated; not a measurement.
{"formula": "Ba2O(OH)2", "space_group": "C2/m", "property": "relaxed structure and formation energy", "method": {"name": "r²SCAN", "program": "dft", "known_error": "On oxides and halides in our tests, it missed measured formation enthalpies by 0.07 eV per atom and volumes by 1% on average. Its competing phases and elements may have used any of our builds. Put on one zero, their energies agreed within 0.13 meV per atom in nine of ten, but about one magnetic run in fifty ended in another state."}, "notes": ["A learned potential took the relaxation's first steps, and DFT finished it. No distortion of lower symmetry was looked for, except any that an order of spins or orbitals brings, so the crystal may be unstable against one.", "The hull is built from a list of measured and predicted phases of these elements, in the same method. Most of those were relaxed by a learned potential and then loosely by DFT, which in a few left the potential's cell as it was.", "The formation energy leaves out zero-point energy, which matters with so much hydrogen.", "A label such as O1 counts that element's sites, in the structure's order.", "The formation energy is relative to bcc Ba, O₂ molecules and H₂ molecules.", "Our list of phases has no other structure of this formula, so none was compared.", "The gap in r²SCAN is typically 20 to 30% too narrow, by our tests."], "values": {"formation_energy_eV_per_atom": -2.154, "energy_above_hull_meV_per_atom": 19, "cohesive_energy_eV_per_atom": 4.62, "band_gap_eV": 3.38, "gap_is_direct": false, "least_direct_gap_eV": 3.7, "density_g_per_cm3": 5.02, "volume_Å3_per_atom": 15.33, "magnetic_order": "none", "dimensions_of_bonding": 3, "is_polar": false, "nearest_neighbours_Å": {"O–H": 1.0, "Ba–O": 2.67}, "neighbours": {"Ba": "7 O (3 at 2.67, 2 at 2.82 and 2 at 2.95 Å)", "O1": "2 H at 1.77 Å (bonded to other atoms) and 4 Ba at 2.67 Å", "O2": "1 H at 1.00 Å and 5 Ba (1 at 2.67, 2 at 2.82 and 2 at 2.95 Å)", "H": "1 O at 1.00 Å, facing 1 O at 1.77 Å (O–H···O 159°)"}, "shortest_distances_of_other_pairs_Å": {"Ba–Ba": 3.74}, "lowest_mixture_of_other_formulas": [{"formula": "Ba(OH)2", "space_group": "P2_1/c", "share_of_atoms": 0.714, "formation_energy_eV_per_atom": -1.939, "structure_is_from": "the Materials Project"}, {"formula": "BaO", "space_group": "Fm-3m", "share_of_atoms": 0.286, "formation_energy_eV_per_atom": -2.759, "structure_is_from": "the Materials Project"}], "energy_above_that_mixture_meV_per_atom": 19}, "structure": {"cell": {"a": 13.469, "b": 3.735, "c": 4.303, "beta": 97.49}, "sites": [["Ba", "4i", 0.3667, 0, 0.7886], ["O", "2a", 0, 0, 0], ["O", "4i", 0.1669, 0, 0.7055], ["H", "4i", 0.0976, 0, 0.762]], "relaxed_in": "r²SCAN", "before_relaxation": {"source": "a calculated one from the Alexandria database", "space_group": "C2/m", "cell": {"a": 13.511, "b": 3.792, "c": 4.362, "beta": 97.04}, "sites": [["Ba", "4i", 0.3665, 0, 0.784], ["O", "2a", 0, 0, 0], ["O", "4i", 0.1657, 0, 0.7054], ["H", "4i", 0.0961, 0, 0.7704]]}}, "notes_on_the_results": {"notes": ["Through its 7 O, Ba shares faces with 2 Ba, edges with 7 Ba, and corners with 6 Ba.", "The relaxed crystal is itself among the listed phases, one from Alexandria.", "No moments survive from a start with parallel spins.", "The band gap is indirect, from the zone-boundary point k = (0.5, 0.5, 0) to Γ. The least direct gap lies at the zone-boundary point k = (1, 0, 0). Here k is in the reciprocal axes of the conventional cell."]}, "run_times": {"relaxation_and_ground_state": ["The learned potential PET-MAD, first guess at the structure, which DFT may not use (7 atoms): 10 s on 4 vCPUs (Intel Xeon).", "r²SCAN single point, 2 runs (7 atoms): 14 s (100 k-points, spin-polarised) and 20 s (405 k-points) on 4 vCPUs (Intel Xeon).", "r²SCAN relaxation (7 atoms, 100 k-points, 6 steps): 7 s on 4 vCPUs (Intel Xeon 6975P-C).", "r²SCAN single point with band energies, 3 runs (7 atoms, 100 k-points): from 4 s (bands at 43 k-points) to 13 s (bands at 181 k-points) on 4 vCPUs (Intel Xeon), summing to 22 s.", "Together these used 4.9 vCPU-minutes."]}}